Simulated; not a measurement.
{"formula": "Re3B", "space_group": "Cmcm", "property": "relaxed structure and ground state", "method": {"name": "vdW-DF2", "program": "VASP 6.6.1", "in_general": "The crystal is relaxed with density functional theory in VASP, a plane-wave PAW code, using vdW-DF2, a nonlocal van der Waals functional, with spin. DFT starts from a learned potential's guess (PET-MAD or PET-OMat) where that lies near the starting structure, and from the starting structure too where the guess goes far. A few collinear magnetic orders are tried wherever a moment survives, and the relaxation keeps the starting symmetry unless such an order lowers it. All this is at 0 K, for perfectly ordered crystals, without zero-point energy, spin–orbit coupling or a Hubbard U. VASP gives the energies, forces and stresses, and our own optimiser moves the atoms and the cell, with the stress corrected for the finite cutoff.", "caveats": ["This is the usual orthorhombic Re₃B. A monoclinic form has been made under high pressure, of which we have no coordinates."]}, "structure": {"cell": {"a": 2.955, "b": 9.574, "c": 7.518}, "sites": [["Re", "4c", 0, 0.0781, 0.25], ["Re", "8f", 0, 0.3673, 0.0676], ["B", "4c", 0, 0.7553, 0.25]], "relaxed_in": "vdW-DF2", "starting_structure": "a measured one from the Crystallography Open Database", "before_relaxation": {"space_group": "Cmcm", "cell": {"a": 2.89, "b": 9.313, "c": 7.258}, "sites": [["Re", "4c", 0, 0.0738, 0.25], ["Re", "8f", 0, 0.3655, 0.062], ["B", "4c", 0, 0.756, 0.25]]}}, "values": {"volume_Å3_per_atom": 13.29, "density_g_per_cm3": 17.78, "formation_energy_eV_per_atom": -0.106, "band_gap_eV": 0.0, "magnetic_order": "none"}, "measured": ["Measured at an unlisted temperature: a = 2.890 Å, b = 9.313 Å and c = 7.258 Å (Acta Chemica Scandinavica, 1960; COD 1511311). The relaxed volume is 8.9% larger. In the measured cell, the relaxed fractional coordinates put every atom within 0.05 Å of its measured place."], "notes_on_the_results": {"notes": ["Relaxed Re₃B: space group Cmcm, 8 atoms in the primitive cell, 13.29 Å³ per atom, 17.78 g/cm³", "Neighbours: Re1 has 2 B at 2.25 Å (82° apart) and 12 Re at 2.85 to 3.09 Å. Re2 has 3 B (2 at 2.28 and 1 at 2.66 Å, the nearest two 81° apart) and 11 Re at 2.74 to 3.09 Å. B has 8 Re (2 at 2.25, 4 at 2.28 and 2 at 2.66 Å).", "Formation energy: −0.106 eV per atom, from hcp Re (space group P6_3/mmc) and α-rhombohedral B (space group R-3m).", "Magnetism: no moments. No lower state came from starting with parallel or opposed spins.", "Band gap (vdW-DF2): none, so it is a metal. The density of states at the Fermi level, averaged over about 0.1 eV, is 0.63 per eV per atom."]}, "run_times": {"this_calculation": ["VASP, vdW-DF2 single point, 8 runs (8 atoms): from 68 s (288 k-points, light settings) to 1.9 min (288 k-points, spin-polarised, light settings) on 16 vCPUs, summing to 12 min.", "VASP, vdW-DF2 single point, 2 runs (16 atoms, 144 k-points, spin-polarised, light settings): 3.7 to 3.9 min each on 32 vCPUs (AMD EPYC).", "The learned potential PET-OMat, finite-difference Hessian to precondition DFT's relaxation, 2 runs (8 atoms): 9 to 10 s each on 4 vCPUs (AMD EPYC).", "VASP, vdW-DF2 relaxation, 2 runs (8 atoms): 3.6 min (432 k-points, 3 steps) and 5.2 min (180 k-points, 6 steps) on 16 vCPUs.", "VASP, vdW-DF2 single point with band energies (8 atoms, 432 k-points, bands at 187 k-points): 2.0 min on 16 vCPUs (Intel Xeon).", "Together these used 10 vCPU-hours."]}}